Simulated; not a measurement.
{"formula": "CaLaCrTiO6", "space_group": "Pc", "property": "magnetic ordering temperature, exchange couplings and magnons", "method": {"name": "r²SCAN+U (U = 1 eV on Cr and 1.4 eV on Ti) fit to collinear orders' energies, with a classical Monte Carlo", "program": "The DFT code and UppASD 6.0.2", "known_error": "On oxides and fluorides with a U it was mostly too low, and came within a quarter of the measured ordering temperature for 7 of 9 in our first test but only 1 of 11 in a second, where it gave 0.1 to 2 times the measured one, and it was far too high for a ferromagnetic iodide."}, "notes": ["These values belong to the calculated collinear order, which may well not be the real one, and another order would have others.", "The couplings are from the energies of collinear orders, with the relaxed crystal held. 21 runs were made, in cells of up to 40 atoms. The k-meshes have 18 to 36 points.", "The model leaves out anisotropy, which can hold a collinear order against a small gain.", "The Curie–Weiss temperature is much rougher than an ordering temperature, and can have the wrong sign where couplings compete.", "A coupling's neighbours are the number of such pairs that an atom of its first site has, on average.", "With the same couplings, quantum spins S would have mean-field and Curie–Weiss temperatures (S + 1)/S times as large as these classical ones.", "With a U the couplings and magnons may still be too strong. Classical spins order too low, which can hide that in the temperature.", "The remaining notes are on the crystal's structure and ground state.", "In our tests on oxides, the gap in r²SCAN with a U missed measured ones by 0.5 eV on average, and was about as often too wide as too narrow.", "r²SCAN+U can choose the wrong magnetic order, or give one to a crystal that really has none."], "caution": "Some of these results are doubtful; see the notes after them.", "values": {"neel_temperature_K": null, "mean_field_temperature_K": null, "curie_weiss_temperature_K": -65, "model_keeps_the_order": false, "magnon_bandwidth_meV": null, "mean_spins_with_what_they_induce_μB": {"Cr": 3.0}, "chief_couplings": [{"pair": "Cr–Cr", "distance_Å": 5.46, "neighbours": 10, "spins": "80% opposed", "J_meV": -1.32}, {"pair": "Cr–Cr", "distance_Å": 5.48, "neighbours": 2, "spins": "parallel", "J_meV": -1.43}, {"pair": "Cr–Cr", "distance_Å": 7.72, "neighbours": 2, "spins": "parallel", "J_meV": -0.23}, {"pair": "Cr–Cr", "distance_Å": 7.72, "neighbours": 2, "spins": "parallel", "J_meV": -0.1}]}, "structure": {"cell": {"a": 5.449, "b": 5.483, "c": 9.446, "beta": 125.23}, "sites": [["Ca", "2a", 0, 0.2113, 0], ["La", "2a", 0.4877, 0.2764, 0.5009], ["Cr", "2a", 0.7414, 0.2509, 0.2499], ["Ti", "2a", 0.2432, 0.25, 0.7515], ["O", "2a", 0.0602, 0.0304, 0.2857], ["O", "2a", 0.4128, 0.4658, 0.2102], ["O", "2a", 0.4869, 0.0322, 0.7157], ["O", "2a", 0.5663, 0.2625, 0.9985], ["O", "2a", 0.9279, 0.2328, 0.502], ["O", "2a", 0.9963, 0.4611, 0.7896]], "relaxed_in": "r²SCAN+U (U = 1 eV on Cr and 1.4 eV on Ti)", "starting_structure": "a calculated one from the Materials Project"}, "ground_state": {"method": "r²SCAN+U", "program": "dft", "energy_above_hull_meV_per_atom": 2, "magnetic_order": "antiferromagnetic"}, "notes_on_the_results": {"notes": ["They are fitted to E = −Σ J e·e over pairs of unit vectors, so a positive J favours parallel spins. There are 8 couplings, out to 7.7 Å, which take in those of longer bonds. The fit misses the energies by 0.03 meV per spin, where those energies span 11 meV per spin.", "All of one atom's couplings add up to: Cr +5.04 meV. In such a sum each counts as positive where it favours this order. In the model, parallel spins lie 11 meV per spin above this order, with the structure held.", "Cooled in UppASD, the model ends in a spiral or canted state, 0.14 meV per spin below this order. That gain is 5.4% of the cooled state's energy. In that state the Cr–Cr pairs at 5.46 Å that are opposed in this order have a mean cosine of −0.63, and the Cr–Cr pairs at 5.48 Å that are parallel in this order have a mean cosine of +0.12.", "In a classical Monte Carlo (UppASD) the cooled state orders at 7.6 K, against 21 K in mean field. Since that state isn't the collinear order that was calculated, neither of its temperatures is given as a value."]}, "run_times": {"this_property": ["r²SCAN+U single point, 20 runs (spin-polarised): from 15 s (20 atoms, 36 k-points) to 73 s (40 atoms, 3×3×3 k-mesh) on 16 vCPUs, summing to 12 min.", "r²SCAN+U single point (20 atoms, 36 k-points, spin-polarised): 31 s on 4 vCPUs (AMD EPYC).", "UppASD, classical Heisenberg Monte Carlo temperature scan with the model's ground state (2 spins and 16 couplings per cell, supercells of some thousands of spins): 55 s on 16 vCPUs (AMD EPYC).", "Together these used 3.4 vCPU-hours."]}}